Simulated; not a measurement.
{"formula": "Cu2HgSnTeS3", "space_group": "Cm", "property": "Seebeck coefficient against doping and temperature", "of": {"carriers": "electrons"}, "method": {"name": "Boltzmann equation at a constant relaxation time, on r²SCAN's bands with spin–orbit coupling", "program": "The DFT code and BoltzTraP2 26.3.1", "known_error": "In our tests on six undoped semimetals at 300 K, it had the wrong sign in four, and missed the measured coefficients by 9 to 177 μV/K. In later tests with the DFT code on ScAs and WSi₂, whose bands overlap by over 1 eV, it had the right signs, and missed their small coefficients by up to 7 μV/K. In our tests on 18 doped crystals with gaps under 1 eV in r²SCAN, it missed 76 measured coefficients by 24 μV/K in the median, and nine in ten by under 100."}, "notes": ["BoltzTraP2 interpolated the bands from 467 k-points that symmetry leaves distinct, and misses further points near the edges by about 3 meV.", "The undoped values hang on the gap, and the coefficient above all on the assumption that electrons and holes have the same relaxation time.", "Each mass is that of one parabolic band with as many electrons and the same conductivity or Seebeck coefficient. Those are of the electrons alone, and count the undoped crystal's own among them.", "The values without an axis are for grains of all orientations side by side. In so low a symmetry the axes are the conductivity's principal ones, which are found anew at each doping and temperature.", "While one sign of carrier conducts, the coefficient depends on how the relaxation time changes with energy, and not on its length. The second set of values has scattering in proportion to the density of states, which in doped crystals missed measurements by more, nearly always falling short, and sometimes had the wrong sign.", "Doping only moves the Fermi level in the static crystal's bands, which is crude at 10²¹ per cm³. Phonon drag and polarons are left out, and whether the crystal can be so doped or so heated isn't calculated.", "The remaining notes are on the crystal's structure and ground state.", "r²SCAN puts Cu's and Ag's filled d levels too high, so such a compound's gap is typically 0.6 to 1.1 eV too narrow, and can close."], "caution": "Some of these results are doubtful; see the notes after them.", "structure": {"cell": {"a": 8.133, "b": 8.127, "c": 6.918, "beta": 125.11}, "sites": [["Cu", "4b", 0, 0.2234, 0], ["Hg", "2a", 0.4889, 0, 0.4655], ["Sn", "2a", 0.9668, 0, 0.4674], ["Te", "2a", 0.3774, 0, 0.7744], ["S", "2a", 0.8794, 0, 0.7538], ["S", "4b", 0.3453, 0.2612, 0.1969]], "relaxed_in": "r²SCAN", "starting_structure": "a calculated one from the Open Quantum Materials Database"}, "values": {"net_doping_per_cm3": [1e+18, 1e+19, 1e+20, 1e+21], "seebeck_coefficient_microvolt_per_K": {"300 K": [-70, -83, -45, null], "600 K": [-70, -102, -87, null], "900 K": [-68, -82, -116, null]}, "seebeck_coefficient_with_scattering_by_density_of_states_microvolt_per_K": {"300 K": [-62, 5, -10, null], "600 K": [-38, -24, -13, null], "900 K": [-38, -35, -18, null]}, "seebeck_coefficient_by_axis_microvolt_per_K": {"best conducting": {"300 K": [-28, -82, -44, null], "600 K": [-18, -71, -91, null], "900 K": [-20, -42, -115, null]}, "second": {"300 K": [-87, -78, -47, null], "600 K": [-88, -111, -87, null], "900 K": [-92, -103, -119, null]}, "third": {"300 K": [-114, -91, -42, null], "600 K": [-123, -132, -83, null], "900 K": [-107, -114, -114, null]}}, "conductivity_over_relaxation_time_1e18_per_ohm_m_s": {"300 K": [0.73, 1.9, 11, null], "600 K": [2.2, 2.6, 10, null], "900 K": [4.7, 4.9, 10, null]}, "conductivity_over_relaxation_time_by_axis_1e18_per_ohm_m_s": {"best conducting": {"300 K": [0.89, 2.1, 11, null], "600 K": [2.5, 2.9, 11, null], "900 K": [5.5, 5.7, 11, null]}, "second": {"300 K": [0.77, 2.0, 11, null], "600 K": [2.2, 2.8, 11, null], "900 K": [4.7, 5.0, 11, null]}, "third": {"300 K": [0.54, 1.6, 9.3, null], "600 K": [1.7, 2.2, 8.8, null], "900 K": [3.8, 4.0, 8.6, null]}}, "undoped_seebeck_coefficient_microvolt_per_K": {"300 K": -55, "600 K": -65, "900 K": -66}, "undoped_seebeck_coefficient_with_scattering_by_density_of_states_microvolt_per_K": {"300 K": -72, "600 K": -40, "900 K": -39}, "undoped_seebeck_coefficient_by_axis_microvolt_per_K": {"best conducting": {"300 K": -5, "600 K": -11, "900 K": -17}, "second": {"300 K": -77, "600 K": -85, "900 K": -90}, "third": {"300 K": -112, "600 K": -122, "900 K": -106}}, "undoped_conductivity_over_relaxation_time_1e18_per_ohm_m_s": {"300 K": 0.67, "600 K": 2.1, "900 K": 4.6}, "undoped_conductivity_over_relaxation_time_by_axis_1e18_per_ohm_m_s": {"best conducting": {"300 K": 0.84, "600 K": 2.5, "900 K": 5.5}, "second": {"300 K": 0.69, "600 K": 2.2, "900 K": 4.7}, "third": {"300 K": 0.47, "600 K": 1.7, "900 K": 3.7}}, "undoped_carriers_of_each_sign_per_cm3": {"300 K": 2.3e+18, "600 K": 1.1e+19, "900 K": 3.3e+19}, "fermi_level_above_the_conduction_band_bottom_eV": {"300 K": [0.06, 0.14, 0.33, null], "600 K": [0.11, 0.14, 0.32, null], "900 K": [0.15, 0.17, 0.3, null]}, "conductivity_mass_in_electron_masses": {"300 K": [0.11, 0.15, 0.27, null], "600 K": [0.18, 0.19, 0.28, null], "900 K": [0.25, 0.25, 0.3, null]}, "seebeck_mass_in_electron_masses": {"300 K": [0.093, 0.14, 0.32, null], "600 K": [0.18, 0.2, 0.33, null], "900 K": [0.28, 0.28, 0.36, null]}, "highest_power_factor_over_relaxation_time_1e10_W_per_m_K2_s": {"300 K": 2.2, "600 K": 8.2, "900 K": 18}, "doping_at_that_power_factor_per_cm3": {"300 K": 5e+19, "600 K": 3e+20, "900 K": 4e+20}, "seebeck_coefficient_at_that_power_factor_microvolt_per_K": {"300 K": -58, "600 K": -58, "900 K": -82}, "with_a_coefficient_of_at_least_100_microvolt_per_K": {"highest_power_factor_over_relaxation_time_1e10_W_per_m_K2_s": {"600 K": 7.3, "900 K": 16}, "doping_at_that_power_factor_per_cm3": {"600 K": 7e+19, "900 K": 2e+20}, "seebeck_coefficient_at_that_power_factor_microvolt_per_K": {"600 K": -100, "900 K": -100}}, "gap_of_these_bands_eV": 0.01}, "ground_state": {"method": "r²SCAN", "program": "dft", "energy_above_hull_meV_per_atom": 70, "magnetic_order": "none"}, "notes_on_the_results": {"notes": ["The undoped crystal's own electrons and holes change the coefficient by 10 μV/K or more up to 10¹⁸ per cm³ at 300 K, up to 10¹⁹ at 600 K and up to 10²⁰ at 900 K, and the second set's often at heavier doping and lower temperature too. Those values hang on the gap, and on giving electrons and holes the same relaxation time. r²SCAN usually makes a gap too narrow. HSE06 gives these bands a gap of 0.51 eV.", "The bands have next to no gap or overlap, against a gap or overlap of under 0.05 eV without spin–orbit coupling. A narrow gap or an overlap can change much with the method, and these results with it.", "Within 0.3 eV of their bottom, the conduction bands have minima at Γ (one valley) and at the zone-boundary point k = (0, 1, 0) (one valley, 0.16 eV higher). Here k is in the reciprocal axes of the conventional cell. Valleys with a barrier of under 15 meV between them count as one.", "If the real crystal has a gap, even HSE06 may leave it too narrow or closed, since the structure was relaxed without one, which can move the bonds that set it.", "A null Seebeck coefficient at one doping is where the Fermi level would lie over 0.5 eV beyond the gap, which wasn't calculated.", "The highest power factor is sought among the dopings of 10¹⁷ to 10²¹ per cm³ that give the coefficient the carriers' own sign, and leave the Fermi level within 0.5 eV of the gap. At 600 and 900 K it is still rising at one of those limits. At 300, 600 and 900 K its coefficient is under 100 μV/K in size, so the carriers' own conduction of heat would leave a poor thermoelectric."]}, "run_times": {"this_property": ["r²SCAN+SOC single point with band energies, 4 runs (8 atoms, 294 k-points): from 36 s (bands at 42 k-points) to 78 s (bands at 198 k-points) on 16 vCPUs (AMD EPYC), summing to 3.8 min.", "BoltzTraP2, band interpolation and Boltzmann transport (8 atoms, 10 bands, 467 irreducible k-points): 24 s on 4 vCPUs (AMD EPYC).", "BoltzTraP2, band interpolation and search for valleys (8 atoms, 10 bands, 467 irreducible k-points): 23 s on 4 vCPUs (AMD EPYC).", "Together these used 64 vCPU-minutes."]}}